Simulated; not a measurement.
{"formula": "EuRhF6", "space_group": "Fm-3m", "property": "effective masses", "method": {"name": "r²SCAN without spin–orbit coupling or phonons, as the bare bands' conductivity masses, averaged over each edge's carriers at 300 K", "program": "The DFT code and BoltzTraP2 26.3.1"}, "notes": ["The distance to the next band is the least at one k-point, among the states within 0.1 eV of the edge.", "A density-of-states mass is that of one band with both spins which would hold as many carriers.", "Spin–orbit coupling on its heavy atoms can change the masses markedly.", "The moments are held in their order, which a real crystal may have lost at 300 K. Another order, even of nearly the same energy, can halve or double a heavy mass.", "Coordinates of k are in the reciprocal axes of the conventional cell.", "The remaining notes are on the crystal's structure and ground state.", "r²SCAN puts Eu's filled 4f levels too high, which narrows the gap of a compound of divalent Eu or closes it, and its volume can be 5% too small. It also binds trivalent Eu too weakly, by about 0.6 eV for each Eu atom beyond its usual error, in our test against measurement.", "Beside the open 4f shell of trivalent Ce, Eu or Yb, the gap in r²SCAN usually opens at the 4f levels, and was 4 to 8 times too narrow in our tests on five oxides.", "r²SCAN can choose the wrong magnetic order, or give one to a crystal that really has none."], "caution": "Some of these results are doubtful; see the notes after them.", "structure": {"cell": {"a": 8.407}, "sites": [["Eu", "4a", 0, 0, 0], ["Rh", "4b", 0.5, 0.5, 0.5], ["F", "24e", 0.2669, 0, 0]], "relaxed_in": "r²SCAN", "starting_structure": "a calculated one from the Alexandria database"}, "values": {"electron_mass_mₑ": 28, "electron_density_of_states_mass_mₑ": 20, "effective_density_of_conduction_states_at_300_K_per_cm3": 2.3e+21, "conduction_bottom_at": "near k = (0.52, 0.26, 0.26)", "distance_to_the_next_conduction_band_of_its_spin_eV": 2.31, "distance_to_the_conduction_bottom_of_the_other_spin_eV": 2.4, "hole_mass_mₑ": 13, "hole_density_of_states_mass_mₑ": 24, "effective_density_of_valence_states_at_300_K_per_cm3": 2.9e+21, "valence_top_at": "X", "distance_to_the_next_valence_band_of_its_spin_eV": 0.0, "distance_to_the_valence_top_of_the_other_spin_eV": 0.12}, "ground_state": {"method": "r²SCAN", "program": "dft", "energy_above_hull_meV_per_atom": 77, "magnetic_order": "ferromagnetic"}, "notes_on_the_results": {"notes": ["Two bands of one spin meet at the valence top, to within 5 meV.", "HSE06 puts the conduction bottom at L, so the electrons' masses may differ from these.", "The gap of these bands, 0.12 eV, is well under HSE06's, 2.27, so their edges may be other states than the real ones, or have other shapes.", "The remaining notes are on the crystal's structure and ground state.", "Another structure of this formula, one built by analogy with a form of CaRhF₆, in space group R-3, lies 19 meV per atom below the crystal.", "Its Eu has a moment of about 6 μB, which marks it as trivalent, or nearly so. The real trivalent ion has no moment in its ground state, since its orbital moment, which is left out here, cancels its spin. r²SCAN also puts its one empty majority-spin 4f level at or just above the Fermi level, which closes any real gap or makes it far too narrow.", "A distortion to a lower symmetry strains the crystal by up to 0.5%, which is averaged out in the structure that is given."], "on_the_method": {"known_error": "We have no test on magnets or on bands as narrow as its electrons' and holes', whose masses depend strongly on the functional, and whose real carriers often hop as small polarons."}}, "run_times": {"this_property": ["r²SCAN single point with band energies (8 atoms, 7×7×7 k-mesh, bands at 44 k-points, spin-polarised): 19 s on 4 vCPUs (Intel Xeon).", "r²SCAN single point with band energies, 4 runs (8 atoms, 7×7×7 k-mesh, spin-polarised): from 15 s (bands at 283 k-points) to 27 s (bands at 320 k-points) on 16 vCPUs (Intel Xeon), summing to 82 s.", "BoltzTraP2, band interpolation and Boltzmann transport (8 atoms, 7 bands, 462 irreducible k-points): 9 s on 4 vCPUs (Intel Xeon).", "Together these used 24 vCPU-minutes."]}}